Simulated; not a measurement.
{"formula": "Ti6In2N", "space_group": "P-3m1", "property": "surface energy and work function", "of": {"face": "(0 0 0 1)", "termination": "2 Ti, with TiIn at 0.09 Å beneath it as cut"}, "method": {"name": "r²SCAN on a slab", "program": "dft", "known_error": "In our r²SCAN tests on four faces of Fe and Ni, work functions were 0.25 to 1.0 eV too low, and Fe's mean surface energy matched measurement; other magnets' are untested."}, "notes": ["The slab was started in the crystal's magnetic order, and no other was tried at the face.", "The surface stress is rough: in our test on one face of a metal, it went from 0.8 to 1.9 N/m with the mesh and the thickness.", "The moments are sizes, for each element's outermost atoms, however deep those lie. Each is within a sphere whose radius is about 0.4 of its atom's shortest bond, so a change in that bond at the face changes the value by that alone.", "The slab is bare and stoichiometric. A learned potential (PET-OMat) chose its cut and starting positions, from which r²SCAN relaxed it. A reconstruction may have been missed, and no other thickness was tried."], "caution": "The crystal's structure or ground state is in some doubt; see the notes after the results.", "values": {"surface_energy_J_per_m2": 1.81, "work_function_eV": 4.19, "tensile_surface_stress_averaged_over_directions_N_per_m": 1.4, "outer_atoms_move_out_from_slab_middle_A": {"Ti": -0.05}, "moment_within_spheres_of_topmost_atoms_μB": {"Ti": 0.69}, "their_moment_within_spheres_in_the_crystal_μB": {"Ti": 0.36}}, "structure": {"cell": {"a": 5.94, "c": 4.812}, "sites": [["Ti", "6i", 0.1629, 0.8371, 0.2561], ["In", "2d", "1/3", "2/3", 0.7544], ["N", "1a", 0, 0, 0]], "relaxed_in": "r²SCAN", "starting_structure": "a guess, made by putting other elements into another crystal's structure, and relaxing or resizing it with learned potentials", "slab": {"atoms": 54, "thickness_A": 14.4, "surface_cell": {"a": 5.86, "b": 10.43, "gamma": 90.0}}}, "ground_state": {"method": "r²SCAN", "program": "dft", "energy_above_hull_meV_per_atom": 0, "magnetic_order": "antiferromagnetic"}, "notes_on_the_results": {"notes": ["The cut breaks 19.6 Ti–In (2.97 Å) and 19.6 Ti–Ti (2.76 to 2.95 Å) bonds per nm², for the two new faces together.", "The remaining notes are on the crystal's structure and ground state.", "DFT often gives a metal weak moments that the real one lacks, so this one's may not be real.", "In its magnetic order, a distortion strains the crystal by up to 2.0% and shifts atoms by up to 0.08 Å, which is averaged out in the structure that is given."]}, "run_times": {"this_property": ["The learned potential PET-OMat, first guess at the structure, which DFT may not use (18 atoms): 11 s on 4 vCPUs (AMD EPYC).", "The learned potential PET-OMat, screening and relaxations of candidate slabs, 3 runs (at most 96 atoms): from 48 s (1 face) to 2.4 min (12 faces) on 16 vCPUs (AMD EPYC), summing to 4.0 min.", "r²SCAN relaxation in a fixed cell, 3 runs (spin-polarised, cell with vacuum): from 2.0 min (54 atoms, 28 k-points, 6 steps) to 4.8 min (54 atoms, 20 k-points, 8 steps) on 16 vCPUs (AMD EPYC), summing to 11 min.", "r²SCAN single point, 6 runs (spin-polarised): from 81 s (18 atoms, 840 k-points) to 5.6 min (54 atoms, 60 k-points, cell with vacuum) on 16 vCPUs (AMD EPYC), summing to 18 min.", "Together these used 9.0 vCPU-hours.", "These runs were for 3 cuts of its faces together."]}}